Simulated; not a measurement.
{"formula": "Rb2YNpS4", "space_group": "P2/m", "property": "refractive index and optical absorption", "method": {"name": "r²SCAN+rVV10 by independent particles, moved to HSE06's gap, without excitons, local fields, phonons or spin–orbit coupling", "program": "dft", "known_error": "We have no test on magnets, and in our tests on 54 other crystals with direct gaps over 1.2 eV, it missed the refractive index measured below the gap by 3% on average."}, "notes": ["Spin–orbit coupling, which is left out, splits a partly filled f shell, and may change the gap and this spectrum markedly.", "The onsets share the error of HSE06's gap. We have no test on such magnets, and in our tests on four magnetic dioxides of actinides HSE06 missed the measured gap by 0.3 eV on average.", "The remaining notes are on the crystal's structure and ground state.", "A partly filled 5f shell has several states in r²SCAN, and a calculation can end in one that is up to 0.1 eV per atom above the lowest, with another gap and another ranking of the magnetic orders.", "The ground state's moments on neptunium are the spins alone, without the orbital moments that spin–orbit coupling brings. The real moments on neptunium, and their order, may be quite different, or they may vanish.", "r²SCAN puts the filled 5f levels of neptunium too high and the empty ones too low, so the real gap may be much wider than r²SCAN's.", "With spin–orbit coupling a gap in r²SCAN+rVV10 is usually too narrow, so it needn't be nearer the real one than the gap without.", "r²SCAN+rVV10 can choose the wrong magnetic order, or give one to a crystal that really has none."], "caution": "Some of these results are doubtful; see the notes after them.", "values": {"refractive_index_at_long_wavelengths": 2.2, "electronic_permittivity": 4.84, "refractive_index_at_589_nm": 2.49, "refractive_index_at_589_nm_by_polarisation": {"nearly perpendicular to the ab plane": 2.21, "at 9° from a": 2.48, "along b": 2.77}, "birefringence_at_long_wavelengths": 0.2, "birefringence_at_589_nm": 0.559, "abbe_number": null, "onset_of_direct_absorption_at_1_per_μm_eV": 2.12, "onset_above_band_gap_eV": 0.1, "onset_of_direct_absorption_at_10_per_μm_eV": 2.71, "direct_absorption_at_589_nm_per_μm": 0.78, "efficiency_of_an_ideal_solar_cell_0.5_μm_thick_by_direct_absorption_percent": 19.4}, "structure": {"cell": {"a": 7.12, "b": 4.11, "c": 7.974, "beta": 107.34}, "sites": [["Rb", "1a", 0, 0, 0], ["Rb", "1e", 0.5, 0.5, 0], ["Y", "1f", 0, 0.5, 0.5], ["Np", "1g", 0.5, 0, 0.5], ["S", "2m", 0.2261, 0, 0.695], ["S", "2n", 0.262, 0.5, 0.3034]], "relaxed_in": "r²SCAN+rVV10", "starting_structure": "a calculated one from the Alexandria database"}, "ground_state": {"method": "r²SCAN+rVV10", "program": "dft", "energy_above_hull_meV_per_atom": 3, "magnetic_order": "antiferromagnetic"}, "notes_on_the_results": {"notes": ["Every transition is moved up by 1.02 eV, which makes the least direct gap 2.03 eV, as in HSE06. That is also its band gap, to within 0.02 eV.", "The transition across r²SCAN+rVV10's least direct gap is forbidden or nearly so: its Kane energy 2|p|²/m is under 0.01 eV. The first transition at that point whose mean Kane energy is 1 eV or more lies 2.38 eV higher.", "Some polarisation reaches 1 per μm at 2.08 eV, and at 2.36 eV all of them do, a spread of 0.28 eV. The first polarisation lies along b and the last at 8° from c, 90° apart.", "Up to 9 eV, the mean ε₂, smoothed by 0.1 eV, has peaks of 1.9 at 2.8 eV, 5.0 at 5.8 eV and 6.3 at 8.6 eV.", "Light of 589 nm lies above the direct gap, so the index there is the real part of a complex one, which we haven't tested and which can change fast with the wavelength. The mean index rises by 0.0699 from 656 to 486 nm, for an Abbe number of 21.4, which doesn't count, since the crystal absorbs at or near those wavelengths.", "Sunlight (AM1.5G) offers 14.2 mA/cm² above the band gap of 2.02 eV, of which a film 500 nm thick on a mirror, with no reflection at its front, absorbs 12.3. With only the radiative loss of a perfect absorber with that gap, a film's efficiency would be 19.4%. That is as uncertain as the absorption near the edge.", "The shift exceeds the gap that it corrects, so the strength of the absorption near the edge is uncertain. Where that absorption is strong, the index is uncertain too, even at long wavelengths. In a magnet one shift for all transitions is crude, and those within an ion's own shell, which colour many such crystals, are missing. With Np, spin–orbit coupling could lower the edge by anything from almost nothing to about 1.2 eV, and no value from this spectrum is corrected for that. If p, d or f levels of Np form a band edge, spin–orbit coupling mixes them, which can brighten a weak or forbidden transition, though not one that parity forbids, and can shrink the spread between polarisations. r²SCAN+rVV10 misplaces the f levels of Np, so the transitions from or to them are unreliable."]}, "run_times": {"this_property": ["HSE06 single point with band energies (16 atoms, 24 k-points, bands at 6 k-points, spin-polarised): 17 min on 16 vCPUs (Intel Xeon).", "HSE06 single point with band energies (16 atoms, 24 k-points, bands at 6 k-points, spin-polarised): 12 min on 32 vCPUs (AMD EPYC).", "PBEsol+U single point, 3 runs (16 atoms, 6 k-points, spin-polarised): 7 to 49 s each on 4 vCPUs (AMD EPYC), summing to 69 s.", "PBEsol+U search for the lowest filling of the orbitals (16 atoms, 6 k-points, spin-polarised, light settings): 13 s on 4 vCPUs (AMD EPYC).", "r²SCAN+rVV10 single point with independent-particle optics, 2 runs (16 atoms, 100 k-points, spin-polarised): 5.7 min (1 k-point for the optics, 59 empty bands) and 9.8 min (114 empty bands, k·p interpolation between the k-points) on 16 vCPUs (AMD EPYC).", "Together these used 15 vCPU-hours."]}}